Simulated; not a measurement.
{"formula": "CuInGeSe4", "space_group": "I-4", "property": "point defect", "of": {"defect": "Mg on Cu's site"}, "method": {"name": "HSE06 supercell at one k-point, with the atoms held where r²SCAN+rVV10 left them after a search in PBEsol, and corrected for its size", "program": "VASP 6.6.1, with our DFT code for the band gap and the permittivities, and pydefect 0.10.1 for the correction", "known_error": "Twenty donors' levels were 0.13 eV from measured ones on average, but the eight deeper than 0.1 eV were 0.3 off and the worst 1.2."}, "notes": ["Charges from +1 to −1 were calculated, in a supercell of 56 atoms whose images lie 11.5 Å apart. There, at one mean-value k-point, away from Γ, VASP relaxed nine defect structures with PBEsol, and then, with r²SCAN+rVV10, the best at each charge that the defect held. A relaxation stops, often at its first step in the second functional, once it is predicted to gain under 4 meV more in the first or 8 meV in the second, and that gain is counted. One that runs out of steps may have up to 50 meV left. The size correction (after Kumagai and Oba) uses a static permittivity of 10.7 to 11.8 by axis.", "This Mg has its usual valence at a charge of +1, so at −1 the last electrons may be trapped on the host's atoms beside it, or lie in its own 3s shell. Only the nearest neighbours are listed, so longer bonds may be left out.", "The remaining notes are on the crystal's structure and ground state.", "r²SCAN+rVV10 puts Cu's and Ag's filled d levels too high, so such a compound's gap is typically 0.6 to 1.1 eV too narrow, and can close."], "caution": "Some of these results are doubtful; see the notes after them.", "values": {"host_band_gap_eV": 1.74, "stable_charges": [1, -1], "further_charges_may_be_stable": true, "transition_levels": [{"charges": "+1/-1", "above_valence_band_eV": 1.62, "below_conduction_band_eV": 0.12}]}, "structure": {"cell": {"a": 5.744, "c": 10.655}, "sites": [["Cu", "2a", 0, 0, 0], ["In", "2b", 0, 0, 0.5], ["Ge", "2c", 0, 0.5, 0.25], ["Se", "8g", 0.2372, 0.232, 0.137]], "relaxed_in": "r²SCAN+rVV10", "starting_structure": "a calculated one from the Materials Project"}, "ground_state": {"method": "r²SCAN+rVV10", "program": "our DFT code", "energy_above_hull_meV_per_atom": 0, "magnetic_order": "none"}, "notes_on_the_results": {"notes": ["VASP then ran HSE06 on three of the defect's structures and on the perfect cell, with the atoms held. Those are the states that were stable in r²SCAN or might become so, and the hybrid hasn't tested any other charge. The valence-band top is the perfect cell's highest level, moved by r²SCAN's step from its k-point to the true top, and the gap of 1.7 eV is HSE06's by our DFT code.", "As the Fermi level rises through the gap, the defect's charge goes from +1 to −1. (+1/−1) lies 1.62 eV above the valence-band top and 0.12 eV below the conduction-band bottom. It takes more than one electron at once, but there the charge 0 lies 0.10 eV higher by a hydrogen-like estimate, so near that a negative U isn't shown.", "Counting from the valence-band top, the study from r²SCAN+rVV10's energies, in the same gap, has (+1/−1) at 1.44 eV.", "At a charge of +1, it has 4 Se at 2.55 Å, where Cu had 4 Se at 2.40 Å. At a charge of −1, it has 4 Se at 2.52 to 2.57 Å, where Cu had 4 Se at 2.40 Å.", "Another form of this crystal is 2 meV per atom lower, so this one may be unstable to a distortion that this supercell can't hold."]}, "run_times": {"this_property": ["Our DFT code, r²SCAN single point, 2 runs (7 atoms): 8 s (4×4×4 k-mesh) and 12 s (245 k-points) on 4 vCPUs (AMD EPYC).", "Our DFT code, r²SCAN single point with band energies, 3 runs (7 atoms): from 7 s (4×4×4 k-mesh, bands at 3 k-points) to 14 s (4×4×4 k-mesh, bands at 62 k-points) on 4 vCPUs (AMD EPYC), summing to 28 s.", "Our DFT code, HSE06 single point with band energies (7 atoms, 5×5×5 k-mesh, bands at 2 k-points): 84 s on 16 vCPUs (AMD EPYC).", "Our DFT code, r²SCAN DFPT Γ-point phonons, permittivity and Born charges with their ground state (7 atoms, 128 k-points, 9×9×9 k-mesh for the density and further k-points of its own for the field's response): 6.8 min on 4 vCPUs (Intel Xeon 6975P-C).", "pydefect, finite-size charge corrections, 11 runs: 2 to 3 s each on 4 vCPUs (AMD EPYC), summing to 28 s.", "Its runs, timed or not, include those on the perfect crystal, and the semilocal search for the defect's structures."]}}